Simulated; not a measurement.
{"material": "Sn(100) on BaO-ended BaZrO₃(001) (cubic perovskite structure)", "family": "metal films on oxides and halides", "design": {"metal": "Sn(100)", "substrate": "BaZrO3(001):BaO"}, "interface": "Sn(100) on BaO-ended BaZrO₃(001) (cubic perovskite structure)", "metal_structure": "β-tin", "model": "A clean film on a clean face, at 0 K. It is strained to a common cell with at least six of its atoms to a layer, and never to a smaller one or a multiple of that, even where the two lattices match, so it usually meets the face at many different sites. The work of adhesion is the work to part them, or twice the metal's surface energy if that is less. The contact angle follows from it by the Young–Dupré equation.", "method": "r²SCAN+rVV10 with PAW at 450 eV, in the DFT code. The learned potential PET-MAD searched for the face's reconstruction and the film's placing, and DFT relaxed the lowest that it found, with the ceramic's lower half held and the film's outer layers rigid. There is no dipole correction. Each material's crystal and surface energy, and an insulator's band edges, were calculated once beforehand, and aren't among this design's timed runs.", "check_against_measurements": {"summary": "The work of adhesion was compared with published wetting, mostly read at second hand (Harding 1970, Ogino 1973, Li 1992, Gladkikh 2015, and others). Nearly all is of liquid drops, whose works were divided by 0.78, the median ratio of the liquids' measured tensions to the calculated surface energies. On 46 pairs, changes were 0.73 J/m² off, against 0.84 for predicting none, but changes of substrate alone were no better than predicting none, and Fe, Co and Ni on silica came out about 1 J/m² too low. So the least change is supported only for a change of metal. A single contact angle, fitted to all pairs, does better, at 0.60. Pairs that reacted in the laboratory were left out, though some are allowed here, such as Ti on MgO. The angle was not scored, and the height and the barrier are unchecked. Three pairs that were found later, on Y₂O₃ and BaTiO₃, were missed by 0.4 to 0.6 J/m², and leave those figures nearly as they are. Only 16 of the listed crystals were compared, so the rest are unchecked, as are films of Sb, Bi and compounds.", "properties": {"work of adhesion": {"bar": "missed, with an error in a change of 0.73 J/m² where at most 0.45 was allowed, and 73% of signs right where 80% were needed", "least_change_taken_as_resolved": "0.8 J/m²"}}, "failed": {"a work of adhesion's change between two substrates": "an error in a change of 0.68 J/m², against a bar of 0.45 and 0.60 for predicting no change"}}, "known_limit": "The work to part is the strained film's, while the metal's surface energy is the unstrained one. The contact angle, the cap on the work of adhesion and any interface energy therefore mix the two, and may be biased where the strain changes the film's area by over 5%, as it does in this cell. The size of that bias wasn't calculated.", "caution": "Some of these results are doubtful; see the notes after them.", "work_of_adhesion_J_per_m2": 0.64, "work_to_part_J_per_m2": 0.64, "work_to_part_before_sides_relax_J_per_m2": 0.9, "work_to_part_by_PET_MAD_J_per_m2": 0.4, "given_back_as_sides_relax_J_per_m2": {"film": 0.18, "ceramic": 0.07}, "contact_angle_degrees": 85, "metal_surface_energy_J_per_m2": 0.59, "ceramic_surface_energy_mean_of_both_faces_J_per_m2": 1.36, "first_layer_above_highest_ceramic_atom_angstrom": 2.89, "first_layer_to_nearest_ceramic_atom": {"Sn–Ba": {"least_angstrom": 3.51, "mean_angstrom": 3.63, "film_atoms": 12, "film_atoms_near_the_least": 12, "near_means_within_angstrom": 0.35}, "Sn–O": {"least_angstrom": 2.23, "mean_angstrom": 3.37, "film_atoms": 12, "film_atoms_near_the_least": 4, "near_means_within_angstrom": 0.35}, "Sn–Zr": {"least_angstrom": 4.29, "mean_angstrom": 5.3, "film_atoms": 12, "film_atoms_near_the_least": 4, "near_means_within_angstrom": 0.35}}, "in_the_top_angstrom_of_a_cell_of_the_bare_face": "1 O and 1 Ba", "area_angstrom2": 105.5, "film_principal_strains": [0.0061, -0.0559], "angle_as_laid_between_film_shortest_in_plane_bond_and_face_shortest_repeat_degrees": 14.0, "k_mesh": [3, 2, 1], "electron_barrier_with_HSE06_edges_eV": 1.33, "ceramic_HSE06_gap_on_its_mesh_eV": 4.71, "barrier_range_over_the_middle_atoms_eV": 0.79, "barrier_definition": "The bulk's HSE06 conduction edge, lined up on the electrostatic potential at the slab's middle atoms, less the slab's r²SCAN+rVV10 Fermi level. The range is the span of those atoms' line-ups. That span is between single sites of a thin, relaxed slab, and isn't the mean's error. In 173 test designs the innermost atoms alone moved the mean by at most about 0.25 eV.", "bulk_HSE06_and_r2SCAN_edges_seconds_on_16_CPUs": 10, "structure_relaxed_by_PET_MAD": {"cell_angstrom": [[4.193, 8.387, 0.0], [-8.387, 8.387, 0.0], [0.0, 0.0, 29.37]], "elements": ["Ba", "Ba", "Ba", "Ba", "Ba", "Ba", "O", "O", "O", "O", "O", "O", "Zr", "Zr", "Zr", "Zr", "Zr", "Zr", "O", "O", "O", "O", "O", "O", "O", "O", "O", "O", "O", "O", "Ba", "Ba", "Ba", "Ba", "Ba", "Ba", "O", "O", "O", "O", "O", "O", "Zr", "Zr", "Zr", "Zr", "Zr", "Zr", "O", "O", "O", "O", "O", "O", "O", "O", "O", "O", "O", "O", "Sn", "Sn", "Sn", "Sn", "Sn", "Sn", "Sn", "Sn", "Sn", "Sn", "Sn", "Sn", "Sn", "Sn", "Sn", "Sn", "Sn", "Sn", "Sn", "Sn", "Sn", "Sn", "Sn", "Sn", "Sn", "Sn", "Sn", "Sn", "Sn", "Sn", "Sn", "Sn", "Sn", "Sn", "Sn", "Sn", "Sn", "Sn", "Sn", "Sn", "Sn", "Sn", "Sn", "Sn", "Sn", "Sn", "Sn", "Sn"], "positions_angstrom": [[-4.101, 4.274, 11.619], [-4.19, 8.39, 11.562], [-4.286, 12.49, 11.636], [0.088, 0.084, 11.583], [0.0, 4.198, 11.639], [-0.084, 8.306, 11.594], [2.143, 10.494, 11.776], [-2.075, 6.277, 11.625], [-2.164, 10.462, 11.776], [-2.038, 14.706, 11.778], [-6.303, 10.495, 11.624], [2.048, 6.294, 11.774], [-2.101, 2.093, 9.631], [-2.093, 6.285, 9.636], [-2.096, 10.493, 9.633], [-6.292, 6.282, 9.632], [-6.294, 10.492, 9.636], [2.102, 6.296, 9.632], [-0.002, 10.483, 9.701], [-4.207, 6.276, 9.627], [-4.178, 10.493, 9.623], [-4.189, 14.674, 9.699], [-0.019, 2.091, 9.625], [0.021, 6.293, 9.626], [-2.102, 4.172, 9.636], [-2.09, 8.405, 9.633], [-2.094, 12.58, 9.686], [-6.294, 8.369, 9.629], [2.104, 4.217, 9.641], [2.099, 8.388, 9.669], [-4.193, 4.193, 7.491], [-4.193, 8.387, 7.491], [-4.193, 12.58, 7.491], [0.0, 0.0, 7.491], [0.0, 4.193, 7.491], [0.0, 8.387, 7.491], [-2.097, 2.097, 7.491], [-2.097, 6.29, 7.491], [-2.097, 10.483, 7.491], [-6.29, 6.29, 7.491], [-6.29, 10.483, 7.491], [2.097, 6.29, 7.491], [-2.096, 2.097, 5.516], [-2.096, 6.29, 5.516], [-2.096, 10.483, 5.516], [-6.29, 6.29, 5.516], [-6.29, 10.483, 5.516], [2.097, 6.29, 5.516], [-0.0, 10.483, 5.502], [-4.194, 6.29, 5.502], [-4.194, 10.483, 5.502], [-4.194, 14.676, 5.502], [-0.0, 2.097, 5.502], [-0.0, 6.29, 5.502], [-2.097, 4.193, 5.5], [-2.097, 8.386, 5.5], [-2.097, 12.58, 5.5], [-6.29, 8.386, 5.5], [2.096, 4.193, 5.5], [2.096, 8.386, 5.5], [1.988, 10.304, 13.976], [2.8, 12.888, 15.064], [-1.942, 14.881, 13.977], [4.211, 16.586, 15.204], [-1.123, 18.128, 14.824], [0.485, 21.1, 15.099], [4.245, 8.54, 15.163], [5.726, 12.242, 15.034], [1.22, 15.366, 14.799], [6.434, 14.86, 13.97], [1.996, 18.647, 13.983], [-0.378, 12.417, 15.084], [3.175, 7.258, 17.759], [4.57, 10.069, 18.054], [-0.423, 12.769, 17.974], [5.979, 12.904, 17.867], [0.984, 15.551, 17.759], [2.375, 18.309, 18.023], [1.146, 9.488, 17.82], [2.525, 12.223, 17.885], [-2.254, 15.199, 18.036], [3.932, 15.056, 18.052], [-0.871, 17.962, 17.775], [0.54, 20.734, 17.986], [1.464, 10.125, 20.937], [2.862, 12.921, 20.937], [-2.03, 15.716, 20.937], [4.259, 15.716, 20.937], [-0.633, 18.512, 20.937], [0.765, 21.307, 20.937], [4.26, 9.426, 20.937], [5.657, 12.222, 20.937], [0.765, 15.017, 20.937], [7.055, 15.017, 20.937], [2.163, 17.813, 20.937], [-0.633, 12.222, 20.937], [3.211, 7.33, 23.87], [4.609, 10.125, 23.87], [-0.283, 12.921, 23.87], [6.007, 12.921, 23.87], [1.114, 15.716, 23.87], [2.512, 18.512, 23.87], [1.115, 9.426, 23.87], [2.512, 12.222, 23.87], [-2.38, 15.017, 23.87], [3.91, 15.017, 23.87], [-0.982, 17.813, 23.87], [0.416, 20.608, 23.87]]}, "structure_relaxed_by_DFT": {"cell_angstrom": [[4.193, 8.387, 0.0], [-8.387, 8.387, 0.0], [0.0, 0.0, 29.37]], "elements": ["Ba", "Ba", "Ba", "Ba", "Ba", "Ba", "O", "O", "O", "O", "O", "O", "Zr", "Zr", "Zr", "Zr", "Zr", "Zr", "O", "O", "O", "O", "O", "O", "O", "O", "O", "O", "O", "O", "Ba", "Ba", "Ba", "Ba", "Ba", "Ba", "O", "O", "O", "O", "O", "O", "Zr", "Zr", "Zr", "Zr", "Zr", "Zr", "O", "O", "O", "O", "O", "O", "O", "O", "O", "O", "O", "O", "Sn", "Sn", "Sn", "Sn", "Sn", "Sn", "Sn", "Sn", "Sn", "Sn", "Sn", "Sn", "Sn", "Sn", "Sn", "Sn", "Sn", "Sn", "Sn", "Sn", "Sn", "Sn", "Sn", "Sn", "Sn", "Sn", "Sn", "Sn", "Sn", "Sn", "Sn", "Sn", "Sn", "Sn", "Sn", "Sn", "Sn", "Sn", "Sn", "Sn", "Sn", "Sn", "Sn", "Sn", "Sn", "Sn", "Sn", "Sn"], "positions_angstrom": [[-4.13, 4.255, 11.602], [-4.191, 8.386, 11.563], [-4.253, 12.517, 11.609], [0.11, 0.124, 11.603], [0.0, 4.194, 11.635], [-0.102, 8.264, 11.603], [2.236, 10.52, 11.729], [-2.042, 6.275, 11.617], [-2.171, 10.525, 11.771], [-2.022, 14.647, 11.773], [-6.337, 10.488, 11.617], [1.949, 6.263, 11.729], [-2.091, 2.089, 9.634], [-2.094, 6.275, 9.632], [-2.093, 10.489, 9.641], [-6.292, 6.285, 9.643], [-6.289, 10.498, 9.633], [2.093, 6.298, 9.634], [-0.001, 10.477, 9.707], [-4.207, 6.283, 9.618], [-4.177, 10.491, 9.616], [-4.191, 14.683, 9.71], [-0.008, 2.094, 9.571], [0.01, 6.296, 9.567], [-2.118, 4.175, 9.603], [-2.099, 8.406, 9.631], [-2.095, 12.581, 9.644], [-6.286, 8.368, 9.626], [2.119, 4.213, 9.609], [2.098, 8.387, 9.652], [-4.193, 4.193, 7.491], [-4.193, 8.387, 7.491], [-4.193, 12.58, 7.491], [0.0, 0.0, 7.491], [0.0, 4.193, 7.491], [0.0, 8.387, 7.491], [-2.097, 2.097, 7.491], [-2.097, 6.29, 7.491], [-2.097, 10.483, 7.491], [-6.29, 6.29, 7.491], [-6.29, 10.483, 7.491], [2.097, 6.29, 7.491], [-2.096, 2.097, 5.516], [-2.096, 6.29, 5.516], [-2.096, 10.483, 5.516], [-6.29, 6.29, 5.516], [-6.29, 10.483, 5.516], [2.097, 6.29, 5.516], [-0.0, 10.483, 5.502], [-4.194, 6.29, 5.502], [-4.194, 10.483, 5.502], [-4.194, 14.676, 5.502], [-0.0, 2.097, 5.502], [-0.0, 6.29, 5.502], [-2.097, 4.193, 5.5], [-2.097, 8.386, 5.5], [-2.097, 12.58, 5.5], [-6.29, 8.386, 5.5], [2.096, 4.193, 5.5], [2.096, 8.386, 5.5], [1.85, 10.208, 13.915], [2.739, 12.78, 14.983], [-1.934, 14.935, 14.013], [4.217, 16.353, 15.288], [-1.252, 18.168, 14.707], [0.49, 21.111, 15.08], [4.21, 8.79, 15.298], [5.738, 12.354, 14.964], [1.322, 15.341, 14.694], [6.56, 14.946, 13.904], [1.959, 18.614, 14.002], [-0.42, 12.43, 15.07], [3.153, 7.242, 17.728], [4.596, 10.103, 17.981], [-0.434, 12.808, 17.914], [5.971, 12.897, 17.772], [1.0, 15.553, 17.637], [2.401, 18.285, 17.81], [1.165, 9.485, 17.691], [2.529, 12.225, 17.786], [-2.279, 15.215, 17.811], [3.914, 15.025, 17.982], [-0.885, 17.948, 17.638], [0.548, 20.686, 17.917], [1.458, 10.118, 20.804], [2.855, 12.913, 20.804], [-2.037, 15.709, 20.804], [4.253, 15.709, 20.804], [-0.639, 18.504, 20.804], [0.759, 21.3, 20.804], [4.253, 9.419, 20.804], [5.651, 12.214, 20.804], [0.759, 15.01, 20.804], [7.049, 15.01, 20.804], [2.156, 17.806, 20.804], [-0.639, 12.214, 20.804], [3.205, 7.322, 23.738], [4.602, 10.118, 23.738], [-0.29, 12.913, 23.738], [6.0, 12.913, 23.738], [1.108, 15.709, 23.738], [2.506, 18.504, 23.738], [1.108, 9.419, 23.738], [2.506, 12.214, 23.738], [-2.386, 15.01, 23.738], [3.904, 15.01, 23.738], [-0.988, 17.806, 23.738], [0.409, 20.601, 23.738]]}, "notes_on_the_results": {"warnings": ["The first layer's atoms have moved sideways against one another by 0.6 Å in rms, so that layer has turned or rearranged under the rest of the film, and the results are for that structure. In PET-MAD this placing takes 0.40 J/m² to part, against a median of 0.38 for all 16.", "The first layer has been pulled out of shape. For 1 of its 12 Sn, the nearest atom of the film's other layers is 3.96 Å away, against 3.04 Å as it was laid. Parting the film just behind that layer wasn't calculated."]}, "run_times": ["search of a film's placings with PET-MAD (108 atoms): 123 s on 16 vCPUs (AMD EPYC).", "r²SCAN+rVV10 relaxation of a slab, 5 runs (48 to 108 atoms): 58 to 412 s each on 16 vCPUs (AMD EPYC).", "r²SCAN+rVV10 levels of a slab (108 atoms): 98 s on 16 vCPUs (Intel Xeon)."]}